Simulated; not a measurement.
{"formula": "Na4Fe2O5", "space_group": "P2_1/c", "property": "surface energy and band edges", "of": {"face": "(1 0 0)", "terminations": ["O, with Na at 0.37 Å beneath it as cut", "Na, with Na at 0.75 Å and O at 0.96 Å beneath it as cut"]}, "method": {"name": "r²SCAN+U (U = 2.5 eV on Fe) on a slab, with HSE06 for the band edges that are marked so", "program": "dft"}, "notes": ["The cut breaks 19.1 Na–O (2.30 to 3.04 Å) and 2.7 Fe–O (1.86 Å) bonds per nm², for the two new faces together.", "The slab's two sides differ, so its energy and stress are their means, and any pair of numbers is in the order of the terminations.", "With a U, the d or f electrons at a face may have several states, and no other was sought.", "The slab is bare and stoichiometric. A learned potential (PET-OMat) chose its cut and starting positions, from which r²SCAN+U relaxed it, with its middle held.", "The remaining notes are on the crystal's structure and ground state.", "In our tests on oxides, the gap in r²SCAN with a U missed measured ones by 0.5 eV on average, and was about as often too wide as too narrow.", "r²SCAN+U can choose the wrong magnetic order, or give one to a crystal that really has none."], "caution": "Some of these results are doubtful; see the notes after them.", "structure": {"cell": {"a": 9.084, "b": 5.669, "c": 12.959, "beta": 118.18}, "sites": [["Na", "4e", 0.1064, 0.1142, 0.1239], ["Na", "4e", 0.2006, 0.5924, 0.0382], ["Na", "4e", 0.3038, 0.0732, 0.9647], ["Na", "4e", 0.3717, 0.6196, 0.8669], ["Fe", "4e", 0.0416, 0.6144, 0.1987], ["Fe", "4e", 0.4557, 0.1589, 0.797], ["O", "4e", 0.0513, 0.2398, 0.9447], ["O", "4e", 0.0807, 0.6697, 0.8213], ["O", "4e", 0.2573, 0.5123, 0.241], ["O", "4e", 0.3903, 0.0645, 0.2025], ["O", "4e", 0.4676, 0.7396, 0.0519]], "relaxed_in": "r²SCAN+U (U = 2.5 eV on Fe)", "starting_structure": "a measured one from the Crystallography Open Database", "slab": {"atoms": 132, "thickness_A": 24.0, "surface_cell": {"a": 5.67, "b": 12.96, "gamma": 90.0}}}, "values": {"mean_surface_energy_J_per_m2": null, "ionisation_energy_eV": null, "electron_affinity_eV": null}, "ground_state": {"method": "r²SCAN+U", "program": "dft", "energy_above_hull_meV_per_atom": 9, "magnetic_order": "antiferromagnetic"}, "notes_on_the_results": {"notes": ["The slab, or the cell that it's set against, may not have kept the crystal's state of spins and orbitals, since the slab has under a quarter of that cell's gap. So its figures are unreliable, and none is given as a value."], "on_the_method": {"known_error": "None applies, since it gives no value."}}, "run_times": {"this_property": ["The learned potential PET-OMat, first guess at the structure, which DFT may not use (44 atoms): 15 s on 4 vCPUs (AMD EPYC).", "The learned potential PET-OMat, screening and relaxations of candidate slabs, 4 runs: from 3.3 min (at most 96 atoms, 1 face) to 16 min (at most 200 atoms, 8 faces) on 16 vCPUs, summing to 28 min.", "r²SCAN+U relaxation in a fixed cell, 10 runs (spin-polarised, cell with vacuum): from 67 s (88 atoms, 6 k-points, 5 steps) to 7.1 min (132 atoms, 8 k-points, 7 steps) on 16 vCPUs, summing to 36 min.", "r²SCAN+U single point, 23 runs (spin-polarised): from 25 s (44 atoms, 6 k-points, cell with vacuum) to 15 min (132 atoms, 8 k-points, cell with vacuum) on 16 vCPUs, summing to 93 min.", "r²SCAN+U single point, 2 runs (132 atoms, 50 k-points, spin-polarised, cell with vacuum): 37 to 41 min each on 32 vCPUs (Intel Xeon).", "r²SCAN+U single point with band energies, 6 runs (spin-polarised): from 38 s (44 atoms, 12 k-points, bands at 1 k-point) to 20 min (132 atoms, 8 k-points, bands at 18 k-points, cell with vacuum) on 16 vCPUs (Intel Xeon), summing to 72 min.", "HSE06 single point, 6 runs (spin-polarised): from 1.7 min (44 atoms, 12 k-points) to 27 min (88 atoms, 6 k-points, cell with vacuum) on 16 vCPUs, summing to 68 min.", "Together these used 121 vCPU-hours.", "These runs were for 6 cuts of its faces together."]}}